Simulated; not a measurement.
{"material": "amorphous Si₅₉Mg₂₇B₁₄ oxynitride with 54% N", "nominal_atomic_percent": {"B": 6.07, "Mg": 11.7, "N": 30.59, "O": 26.06, "Si": 25.57}, "how_its_cells_were_made": "The learned potential PET-MAD-S 1.6 cooled 6 melts of about 98 atoms (starting temperature 4000 to 4300 K) at 110 to 120 K/ps, with its pressure corrected to DFT's, to 45% of their starting temperature, and then to 300 K in a few ps. VASP, in r²SCAN+rVV10 without spin, then relaxed each glass's atoms and volume at 0 K. Springs kept the hot anions from pairing. So fast a quench leaves more disorder than a real glass has, and the composition may really crystallise or unmix.", "cell": "Number 1 of 6. One cell's values scatter about the glass's.", "atoms_in_the_cell": {"B": 6, "Mg": 12, "N": 30, "O": 26, "Si": 25}, "structure": {"method": "A learned potential's quench, last relaxed in r²SCAN+rVV10 by our DFT code.", "cubic_cell_side_angstrom": 10.549, "positions_angstrom": {"B": [[6.03, 9.82, 7.48], [6.3, 3.39, 10.19], [3.37, 2.73, 8.78], [0.38, 0.52, 10.26], [5.21, 5.56, 9.87], [2.95, 2.44, 4.95]], "Mg": [[3.88, 7.75, 10.46], [10.42, 1.03, 4.01], [6.79, 7.88, 0.34], [6.81, 0.26, 2.95], [3.24, 10.37, 4.39], [2.9, 10.38, 9.63], [10.37, 6.85, 4.95], [2.83, 7.42, 3.37], [1.27, 1.14, 7.29], [5.2, 4.3, 7.36], [1.55, 4.28, 8.34], [6.34, 2.64, 5.03]], "N": [[1.25, 3.14, 1.79], [8.59, 9.13, 0.03], [8.86, 10.51, 2.98], [8.03, 7.78, 8.64], [4.09, 1.34, 8.59], [6.86, 9.24, 4.3], [3.03, 1.36, 5.91], [8.66, 5.62, 5.25], [4.63, 0.43, 2.81], [0.26, 5.28, 3.53], [5.62, 8.36, 1.89], [8.26, 4.66, 2.66], [2.98, 5.18, 2.98], [0.32, 10.12, 0.92], [4.06, 3.02, 1.5], [4.76, 10.09, 0.04], [0.21, 7.08, 9.42], [1.72, 3.11, 4.57], [5.55, 6.89, 9.41], [7.21, 3.87, 0.65], [5.31, 10.54, 6.43], [6.54, 2.25, 3.03], [2.44, 3.06, 9.79], [4.39, 8.51, 4.47], [5.58, 4.3, 9.38], [2.91, 8.9, 1.77], [4.2, 2.89, 4.27], [9.47, 8.63, 5.28], [6.07, 8.46, 7.03], [6.62, 10.35, 8.66]], "O": [[9.15, 10.06, 7.78], [2.61, 8.5, 9.21], [9.11, 2.35, 2.0], [5.34, 4.96, 2.83], [10.36, 1.77, 10.39], [6.39, 6.76, 4.26], [1.06, 0.28, 9.12], [0.53, 2.91, 7.2], [9.1, 8.16, 2.54], [2.29, 6.52, 7.65], [6.23, 1.98, 10.22], [0.95, 5.1, 6.22], [5.96, 4.53, 5.14], [5.68, 2.5, 6.78], [3.69, 5.39, 5.59], [1.53, 0.08, 3.35], [9.67, 3.22, 4.83], [9.83, 4.34, 0.36], [8.37, 6.5, 0.37], [2.48, 0.87, 0.9], [3.36, 3.56, 7.68], [1.81, 7.23, 5.02], [0.13, 0.39, 5.9], [0.8, 8.71, 7.23], [4.23, 5.7, 0.44], [6.56, 5.92, 6.99]], "Si": [[4.8, 2.12, 2.79], [4.48, 9.7, 1.66], [9.3, 4.71, 3.99], [1.5, 4.25, 3.16], [10.11, 9.54, 6.52], [8.61, 9.06, 3.94], [4.13, 4.73, 1.76], [1.77, 10.19, 1.82], [5.57, 9.11, 5.54], [2.55, 2.54, 0.81], [9.24, 7.47, 9.84], [7.04, 5.78, 5.37], [8.11, 9.52, 8.9], [7.64, 3.14, 2.15], [10.29, 2.9, 1.0], [0.51, 3.55, 5.73], [4.43, 4.66, 4.23], [4.47, 1.41, 6.87], [9.37, 9.56, 1.58], [5.8, 8.07, 3.52], [1.39, 7.76, 8.45], [6.55, 7.19, 8.04], [5.46, 0.71, 9.61], [2.27, 6.11, 6.06], [8.46, 5.0, 0.97]]}}, "density": {"method": "The volume that VASP's r²SCAN+rVV10 gave after the learned potential's quench.", "known_error": "It was 4% from the measured density (root mean square) in 45 oxide glasses and dense films.", "g_per_cm3": 2.68}, "thermal_conductivity": {"method": "Calculated by the harmonic theory of Allen and Feldman, in r²SCAN+rVV10 without spin, by our plane-wave PAW DFT code. That relaxed the cell's atoms again at its volume, to 0.003 eV/Å, and found its force constants by perturbation theory, at 500 eV and Γ. They were interpolated to 4×4×4 wavevectors, with the long-ranged forces of the Born charges. A mode's diffusivity sums its couplings to the others by the heat flux, and we gave that sum's delta function a Gaussian's standard deviation of 1.7 meV, which is four spacings of the lower half of the modes. The modes have Bose–Einstein statistics, and the structure is frozen at every temperature. Anharmonicity, the long free paths of sound waves, any electrons' heat and a film's interfaces are left out.", "known_error": "It usually reads low, and it failed its check on films. For about 55 bulk oxide glasses at room temperature, it gave a median 0.8 of the measured value, and 0.65 to 1.1 for eight in ten. About a quarter of those were measured as diffusivities, which we multiplied by our own heat capacities. For 19 oxide and nitride films the median was 0.8 too, but that range was 0.5 to 1.6, and it predicted the changes between one laboratory's films no better than assuming none. In–Zn and In–Ga–Zn oxides read 0.45 to 0.75, and no oxide of Hf or Zr could be checked. Other temperatures are nearly unchecked, and the cold values can be much lower still, as Si₃N₄'s was at 100 K.", "at_300_k_w_per_m_k": 1.08, "along_x_y_and_z_at_300_k_w_per_m_k": [1.09, 0.929, 1.22], "by_temperature_w_per_m_k": {"100 K": 0.453, "150 K": 0.688, "200 K": 0.861, "250 K": 0.988, "300 K": 1.08, "400 K": 1.21, "500 K": 1.28, "600 K": 1.33}}, "dielectric_response": {"method": "Perturbation theory in r²SCAN+rVV10 by our DFT code, on a shifted 2×2×2 mesh, with the ions' part from the harmonic modes at Γ. One soft mode can dominate that part in a cell.", "known_error": "These weren't themselves checked against measurements. In 356 oxide cells both constants were a median 2% above those of a method in VASP, whose static constant erred by about 25% against measured oxides. That one was 1.6 to 1.8 times too high for five of nine films with much La or Zr, and only 0.4 to 0.6 of the four highest measured constants, those of Nb₂O₅, SrTa₂O₆, LaLuO₃ and a bismuth borate.", "electronic_dielectric_constant": 3.17, "static_dielectric_constant": 7.24, "mean_born_charges_e": {"B": 2.04, "Mg": 2.06, "N": -2.2, "O": -1.87, "Si": 3.11}}, "run_times": ["r²SCAN+rVV10 relaxation, perturbation theory with a field and Allen–Feldman sums in our DFT code (99 atoms): 398 s on 16 vCPUs (Intel Xeon)."]}